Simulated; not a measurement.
{"formula": "Na3TeO3F3", "space_group": "R3", "property": "effective masses", "method": {"name": "r²SCAN without spin–orbit coupling or phonons, as the bare bands' conductivity masses, averaged over each edge's carriers at 300 K", "program": "The DFT code and BoltzTraP2 26.3.1", "known_error": "We have no test on bands as narrow as its holes', whose masses depend strongly on the functional, and whose real carriers often hop as small polarons, while in our tests the electrons' masses of 12 semiconductors were 8% off HSE06's."}, "notes": ["A carrier's mass is the harmonic mean over directions.", "The distance to the next band is the least at one k-point, among the states within 0.1 eV of the edge.", "Values are capped at 50 mₑ. A heavier mass is only rough, and the interpolation's noise can make it far too light.", "Coordinates of k are in the reciprocal axes of the conventional cell.", "The remaining notes are on the crystal's structure and ground state.", "The gap in r²SCAN is typically 20 to 30% too narrow, by our tests."], "caution": "Some of these results are doubtful; see the notes after them.", "values": {"electron_mass_mₑ": 0.73, "electron_masses_by_direction_mₑ": {"in the ab plane": 0.77, "along c": 0.67}, "electron_density_of_states_mass_mₑ": 0.71, "effective_density_of_conduction_states_at_300_K_per_cm3": 1.5e+19, "conduction_bottom_at": "Γ", "distance_to_the_next_conduction_band_eV": 3.91, "hole_mass_mₑ": 13, "hole_masses_by_direction_mₑ": {"in the ab plane": 8.5, "along c": "over 50"}, "hole_density_of_states_mass_mₑ": 26, "effective_density_of_valence_states_at_300_K_per_cm3": 3.4e+21, "valence_top_at": "zone-boundary point k = (0.5, 0, 0.5)", "distance_to_the_next_valence_band_eV": 0.0}, "structure": {"cell": {"a": 5.659, "c": 14.388}, "sites": [["Na", "3a", 0, 0, 0], ["Na", "3a", 0, 0, 0.2081], ["Na", "3a", 0, 0, 0.4864], ["Te", "3a", 0, 0, 0.7209], ["O", "9b", 0.0191, 0.3978, 0.4399], ["F", "9b", 0.0943, 0.6983, 0.2886]], "relaxed_in": "r²SCAN", "starting_structure": "a calculated one from the Open Quantum Materials Database"}, "ground_state": {"method": "r²SCAN", "program": "dft", "energy_above_hull_meV_per_atom": 38, "magnetic_order": "none"}, "notes_on_the_results": {"notes": ["Holes, whose edge lies at the zone-boundary point k = (0.5, 0, 0.5): 8.47 mₑ in the ab plane and 4400 along c, with a harmonic mean of 12.7. Their density-of-states mass, with all bands and valleys, is 26.4 mₑ. At the edge's own wavevector, the next band lies 0.24 eV lower. Among the states within 0.1 eV of the edge, that vertical distance falls to zero.", "HSE06 puts the valence top at zone-boundary point k = (0, 0.5, 1), so the holes' masses may differ from these."]}, "run_times": {"this_property": ["r²SCAN single point with band energies, 3 runs (10 atoms, 4×4×4 k-mesh): from 8 s (bands at 1 k-point) to 19 s (bands at 74 k-points) on 4 vCPUs (Intel Xeon), summing to 43 s.", "r²SCAN single point with band energies, 3 runs (10 atoms, 4×4×4 k-mesh): from 9 s (bands at 305 k-points) to 17 s (bands at 320 k-points) on 16 vCPUs (Intel Xeon), summing to 40 s.", "BoltzTraP2, band interpolation and Boltzmann transport (10 atoms, 4 bands, 424 irreducible k-points): 6 s on 4 vCPUs (AMD EPYC).", "Together these used 14 vCPU-minutes."]}}